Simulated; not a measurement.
{"formula": "SrSnGeBr6", "space_group": "P4_2nm", "property": "Mössbauer parameters", "of": {"nucleus": "119Sn"}, "method": {"name": "r²SCAN+rVV10", "program": "dft", "known_error": "In our tests its isomer shifts missed 27 measured ones by 0.12 mm/s on average, and its splittings were typically a quarter off, and too large for tin(II)."}, "notes": ["The parameters are for atoms at rest. Velocities are for the γ ray of 23.87 keV. The splitting has the sign of eQVzz, for the excited level's tabulated quadrupole moment Q of −132 mb (Stone, IAEA, INDC(NDS)-0833, 2021).", "The isomer shift is against CaSnO₃ or SnO₂, from the density at the nucleus by a straight line that is fitted to the measured shifts of 27 sites. How well it ranks similar crystals hasn't been tested.", "Spin–orbit coupling is left out, which can move the gradients at and beside Sn. In our tests it moved some heavy elements' by next to nothing, and Bi's in Bi₂Se₃ by over half.", "The remaining notes are on the crystal's structure and ground state.", "The gap of a halide in r²SCAN+rVV10 is typically 25 to 35% too narrow, by our tests.", "With spin–orbit coupling a gap in r²SCAN+rVV10 is usually too narrow, so it needn't be nearer the real one than the gap without."], "structure": {"cell": {"a": 6.886, "c": 13.143}, "sites": [["Sr", "2a", 0, 0, 0], ["Sn", "2a", 0, 0, 0.3325], ["Ge", "2a", 0, 0, 0.6681], ["Br", "4c", 0.1916, 0.1916, 0.5069], ["Br", "4c", 0.1966, 0.1966, 0.8204], ["Br", "4c", 0.2115, 0.2115, 0.1705]], "relaxed_in": "r²SCAN+rVV10", "starting_structure": "a calculated one from the Alexandria database"}, "values": {"sites": {"Sn": {"isomer_shift_mm_per_s": 4.21, "quadrupole_splitting_mm_per_s": 0.17, "Vzz_1e21_V_per_m2": -2.06, "asymmetry": 0.11, "Vzz_axis": "along c"}}}, "ground_state": {"method": "r²SCAN+rVV10", "program": "dft", "energy_above_hull_meV_per_atom": 66, "magnetic_order": "none"}, "notes_on_the_results": {"notes": ["By Löwdin's projections, Sn's valence shell holds 1.94 s and 1.42 p electrons, of which the p orbital along the axis of Vzz holds 0.49 electrons, and the two across it 0.47 each on average. These counts move charge from anions to cations, so they compare only between sites with like neighbours, and to about 0.03 electron. In our tests an imbalance of under 0.2 electron followed the gradient poorly. In a few test crystals an s electron was worth about +3.6 mm/s of shift, and a p electron −0.4."]}, "run_times": {"this_property": ["r²SCAN+rVV10 single point with electric field gradients (18 atoms, 64 k-points): 78 s on 4 vCPUs (Intel Xeon).", "r²SCAN+rVV10 single point (18 atoms, 64 k-points): 1.9 min on 4 vCPUs (Intel Xeon).", "Together these used 13 vCPU-minutes."]}}